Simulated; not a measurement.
{"formula": "Bi3TeSe2", "space_group": "P-3m1", "property": "vacancy", "of": {"defect": "Se vacancy", "site": ["Se", "2d", "1/3", "2/3", 0.056], "charge": 0}, "method": {"name": "r²SCAN+rVV10 supercell, relaxed in a fixed cell", "program": "dft", "known_error": "In 25 pure metals the vacancy's energy was 0.3 eV from the measured one on average and up to 1.1 eV off; no alloy or metallic compound was checked, and of magnetic compounds only two oxides, whose O vacancies were 0.3 and 0.9 eV too high."}, "notes": ["It is in a supercell of 84 atoms that repeats every 11.4 Å.", "Its cell was run without spin, so no moment was looked for.", "In the compound the chemical potential of Se is at most its element's, and wherever it is lower, the vacancy costs less by as much.", "An element's sites are numbered in the order in which the structure lists them.", "The values leave out spin–orbit coupling.", "The remaining notes are on the crystal's structure and ground state.", "The ground state's two gaps alone don't show whether spin–orbit coupling has inverted the bands."], "caution": "The crystal's structure or ground state is in some doubt; see the notes after the results.", "structure": {"cell": {"a": 4.292, "c": 23.739}, "sites": [["Bi", "2c", 0, 0, 0.1176], ["Bi", "2d", "1/3", "2/3", 0.2934], ["Bi", "2d", "1/3", "2/3", 0.536], ["Te", "2d", "1/3", "2/3", 0.7939], ["Se", "2c", 0, 0, 0.3565], ["Se", "2d", "1/3", "2/3", 0.056]], "relaxed_in": "r²SCAN+rVV10", "starting_structure": "a calculated one from the Open Quantum Materials Database"}, "values": {"formation_energy_with_its_atom_put_in_its_element_eV": 1.93, "the_same_with_no_atom_moved_eV": 1.99, "element_as": "trigonal Se (space group P3_121)", "change_of_net_moment_muB": null}, "ground_state": {"method": "r²SCAN+rVV10", "program": "dft", "energy_above_hull_meV_per_atom": 34, "magnetic_order": "none"}, "notes_on_the_results": {"notes": ["Of the sites that DFT relaxed, the cheapest is Se2.", "Relaxing moves the nearest atoms: 3 Bi by 0.12 Å inwards.", "A learned potential (PET-OMat) gave DFT its first guesses, and found no other low minimum by pushing the atoms around this vacancy. Also relaxed: Se1, 0.06 eV higher (its largest move is Bi's 0.18 Å).", "The remaining notes are on the crystal's structure and ground state.", "Another structure of this formula, one from OQMD in space group P-3m1 too but with its atoms arranged differently, lies 31 meV per atom below the crystal.", "The ground state's bands, in r²SCAN+rVV10, touch or overlap only slightly, and that functional can close a real gap."]}, "run_times": {"this_property": ["The learned potential PET-OMat, relaxations of a supercell with a vacancy (83 atoms, 2 defect positions): 55 s on 16 vCPUs (AMD EPYC).", "r²SCAN+rVV10 relaxation in a fixed cell, 3 runs (12 k-points): from 3.4 min (84 atoms, 4 steps) to 4.5 min (83 atoms, 5 steps) on 16 vCPUs, summing to 12 min.", "r²SCAN+rVV10 single point, 5 runs: from 47 s (12 atoms, 420 k-points) to 8.2 min (83 atoms, 60 k-points) on 16 vCPUs, summing to 19 min.", "r²SCAN+rVV10 single point (12 atoms, 84 k-points): 31 s on 4 vCPUs (Intel Xeon).", "Together these used 8.6 vCPU-hours.", "Its runs, timed or not, include those on the perfect crystal, but not any shared ones behind its element's energy."]}}